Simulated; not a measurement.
{"property": "core-level binding energies and their shifts (XPS)", "surface": "hydroxylated monoclinic HfO₂(001), with 7.6 bridging OH per nm²", "species": "HBr (hydrogen bromide), after a reaction on the surface. It is split into Br (bonded to the surface's Hf) and H (bonded to the surface's O). Within the adsorbate 1 Br–H bond opened. Within the slab 1 O–H bond opened and 1 O–H bond formed.", "structure_from": "r²SCAN+rVV10 in our DFT code relaxed it, after a search with a learned potential. That search was for the whole adsorbate and met this product on the way, so other products may lie lower, and the barrier to it wasn't calculated. In that functional it lies at -1.71 eV from the clean slab and the free adsorbate.", "series": ["Core levels of the products of the adsorption of the hydrides of Ge, As, Se and Br on hydroxylated monoclinic HfO₂(001), with 7.6 bridging OH per nm², changing the element", "Core levels of the products of the adsorption of the hydrogen halides on hydroxylated monoclinic HfO₂(001), with 7.6 bridging OH per nm², changing the halogen", "Core levels of the products of the adsorption of HBr on hydroxylated HfO₂, changing its form and face", "Core levels of the products of the adsorption of HBr on monoclinic HfO₂(001), changing how the surface is ended"], "slab": "The slab was cut from the bulk crystal, with 4 trilayers, of which the lowest is held. Water was split on it, at places that were sought with the learned potential PET-MAD and ranked in r²SCAN+rVV10. Its back has the same ending, which is held too. Here its cell has 17 H, 72 O, 32 Hf and Br in all, on 1.06 nm², which makes 0.95 of the added species per nm².", "definition": "A binding energy is the energy that takes one electron out of that atom's core shell, with the other electrons relaxed and the nuclei held, as in the main line of an X-ray photoelectron spectrum (XPS). It counts from the clean face's vacuum level, with the substrate's own lines held where they are on the clean face, as spectra are aligned in practice. A measured spectrum counts from the sample's Fermi level, and so lies several eV lower, so it's the distances between the lines here, the substrate's included, that compare with one. A shift is this line less the other, so that a positive one is a higher binding energy. Its initial-state part is the change in the depth of the shell's Kohn–Sham level without a hole, and its final-state part is the rest, which is negative where the hole is better screened. Satellites, multiplets and vibrations are left out.", "method": "Plane-wave PAW DFT in VASP 6.6.1, in r²SCAN, HSE06 and PBEsol, all on that one structure, with a cutoff of 450 eV, real-space projectors, Gaussian smearing of 0.05 eV, the Γ point, and the Coulomb kernel cut off across the vacuum. The PAW files are H, O, Hf_sv_GW and Br_GW. Each energy is the difference of two self-consistent total energies, with and without the hole (ΔSCF). The hole is spherical and has no spin, and the rest of the core is frozen. The runs have no spin. The electron leaves the slab. Our own classical correction turns the thin slab, with a hole in every cell, into a thick solid with one hole. It treats the hole as a charge in a layered dielectric (after Komsa and Pasquarello, Phys. Rev. Lett. 110, 095505, 2013), whose permittivity is the slab's own answer to a field in r²SCAN. With a hole the bands' fillings are held, with few or no empty bands, so VASP's warnings of too few bands and of their order are expected. The energy is minimised until a step gains under 3 meV, or for at most 16 steps (twice, if those still gain over 30), in PBEsol from the ground state's orbitals, and then in each other functional from the last one's. That aims at the state which grows out of the ground state, though where the hole pulls an empty level down, electrons can drift into it. Charges are Bader's, from critic2, and count the hole's own. They're only a rough guide to a shift, since a hole makes its atom's basin swell, and the border between two atoms of one element moves easily. So a species' gain of Bader electrons overstates what the hole draws from the slab, most of all where its atom is bonded to the surface. A bond here is a distance within about 0.4 Å of the sum of two covalent radii.", "scale": "The calculation gives only differences, so each functional is made to match one measured line of each element, which no shift depends on: Br 3d5/2 at 77.36 eV in HBr gas (as given by Beach, 1985); Hf 4f7/2 at 14.2 eV from the Fermi level in hafnium (as given by the X-Ray Data Booklet), with HSE06 made to match r²SCAN on HfCl4 gas instead; O 1s at 539.9 eV in H2O gas (as given by Ozaki et al., 2016). ", "known_errors": "Our lab check was on OH, water and small molecules on oxides, half of them on TiO₂. r²SCAN missed 14 measured shifts between two lines of one element in one sample by 0.30 eV on average, or 11% of their mean size (HSE06 by 0.31 eV and PBEsol by 0.29 eV), and by 1.1 at most, and had the right sign in 14 of the 14 of 0.2 eV or more. It missed 4 distances between lines of unlike elements by 0.34 eV on average, or 0.16% (HSE06 by 0.26 eV and PBEsol by 0.53 eV), and by 0.5 at most. That met our own marks. It had no case like this one, with such a species on this sort of substrate, so these values' errors may be larger. A transition metal's own line in a compound is less sure: r²SCAN missed 6 measured shifts of Ti, Cr, Fe and Co between gases by 0.45 eV on average, or 18% (HSE06 by 0.30 eV). The scale of Hf is set in a metallic crystal, and carries over to other materials less well. On such scales r²SCAN's binding energies of gases were off from measurements by -0.1 to +0.1 eV for Sn, -1.2 to -0.3 eV for Ti, -1.1 to -0.3 eV for Cr, +0.3 to +0.4 eV for Fe and +0.2 to +0.9 eV for Co (at most 0.3%), and no other element was tested. A distance between such a line and another element's has that error too, and shifts between like compounds should be surer. On the molecules by which we chose the PAW files, r²SCAN's shifts differed on average from those of all-electron PySCF, whose whole core relaxes, by 0.08 eV for Br (3%; 4 molecules; 0.01 eV in the final-state part alone), 0.04 eV for Hf (2%; 3 molecules; 0.25 eV in the final-state part alone) and 0.03 eV for O (2%; 8 molecules; 0.05 eV in the final-state part alone). In tests on a few insulators and semiconductors, a line moved by 0.03 eV on average and 0.16 at most with the holes twice as far apart, at the same coverage (21 holes, in PBEsol); by 0.03 eV on average and 0.10 at most with a thicker slab (9 holes, in PBEsol); by 0.01 eV on average and 0.08 at most with a finer k-mesh (15 holes, in PBEsol); by 0.03 eV on average and 0.13 at most with a cutoff of 600 eV and exact projectors (9 holes, in r²SCAN). Between our thin slabs of one compound, the distance of the substrate's own lines from each other varies by up to about 0.4 eV (0.7 in SrTiO₃). No shift of a surface species from a free molecule was checked against measurements, and such a one also has the error of the face's vacuum level. The lines are for this coverage, and include the field of the species in the other cells. In three PBEsol tests outside metals, a quarter of the coverage moved a line by 0.14 to 0.37 eV, or 14 to 27% of the species' change to the vacuum level. A line also depends on its structure: bonds 0.02 Å shorter moved one molecule's Hf 4f by 0.22 eV.", "substrate": {"about": "Its own lines are of a hole on one atom near the clean slab's middle, which is only 5 Å under its outermost atoms, moved by their initial-state shifts to the mean of that element's atoms there.", "binding_energy_eV": {"Hf 4f7/2": {"r²SCAN": 21.39, "HSE06": 21.39, "PBEsol": 21.0}, "O 1s": {"r²SCAN": 535.3, "HSE06": 535.31, "PBEsol": 535.4}}, "standard_deviation_of_those_atoms'_levels_in_r²SCAN_eV": {"Hf": 0.03, "O": 0.16}, "electronic_permittivity_in_the_slab's_middle_in_r²SCAN": 4.3, "change_of_the_vacuum_level_from_the_clean_face's_in_r²SCAN_eV": 0.26}, "lines": [{"line": "Br 3d5/2", "atom": "Br1", "which_is": "Br, bonded to Hf of the surface", "atoms_like_it_with_itself": 1, "bond_lengths_ang": {"surface Hf": [2.81]}, "hydrogen_bonds": ["accepted from O, 2.50 Å from the H", "accepted from O, 2.43 Å from the H", "accepted from O, 2.59 Å from the H"], "height_over_the_clean_face's_outermost_heavy_atom_ang": 1.4, "binding_energy_eV": {"r²SCAN": 73.49, "HSE06": 73.52, "PBEsol": 73.57}, "shifts": [{"from": "free HBr's Br bonded to H", "eV": {"r²SCAN": -3.87, "HSE06": -3.84, "PBEsol": -3.79}, "initial-state_part_in_r²SCAN_eV": -1.61, "final-state_part_in_r²SCAN_eV": -2.26}], "in_r²SCAN": {"bader_charge_without_and_with_the_hole_e": [-0.7, 0.06], "species'_gain_of_bader_electrons_with_the_hole": 0.23, "correction_for_the_hole's_images_already_included_eV": 3.31}}, {"line": "Hf 4f7/2", "atom": "Hf2", "which_is": "surface Hf bonded to 6 O, and to Br of the species", "atoms_like_it_with_itself": 1, "bond_lengths_ang": {"O": [2.06, 2.1, 2.11, 2.12, 2.13, 2.25], "species Br": [2.81]}, "height_over_the_clean_face's_outermost_heavy_atom_ang": -1.1, "binding_energy_eV": {"r²SCAN": 21.72, "HSE06": 21.72, "PBEsol": 21.31}, "shifts": [{"from": "the substrate's own line", "eV": {"r²SCAN": 0.32, "HSE06": 0.34, "PBEsol": 0.3}, "initial-state_part_in_r²SCAN_eV": 0.2, "final-state_part_in_r²SCAN_eV": 0.12}], "in_r²SCAN": {"bader_charge_without_and_with_the_hole_e": [2.64, 2.75], "correction_for_the_hole's_images_already_included_eV": 2.98}}, {"line": "O 1s", "atom": "O3", "which_is": "surface O bonded to H and 2 Hf", "atoms_like_it_with_itself": 1, "bond_lengths_ang": {"H": [1.0], "Hf": [2.1, 2.12]}, "hydrogen_bonds": ["donated to O, 1.70 Å from the H"], "height_over_the_clean_face's_outermost_heavy_atom_ang": -0.3, "binding_energy_eV": {"r²SCAN": 536.23, "HSE06": 536.25, "PBEsol": 536.25}, "shifts": [{"from": "the substrate's own line", "eV": {"r²SCAN": 0.93, "HSE06": 0.94, "PBEsol": 0.84}, "initial-state_part_in_r²SCAN_eV": 0.13, "final-state_part_in_r²SCAN_eV": 0.8}], "in_r²SCAN": {"bader_charge_without_and_with_the_hole_e": [-1.31, -0.83], "correction_for_the_hole's_images_already_included_eV": 3.01}}, {"line": "O 1s", "atom": "O4", "which_is": "surface O bonded to H and 2 Hf", "atoms_like_it_with_itself": 1, "bond_lengths_ang": {"H": [0.97], "Hf": [2.1, 2.16]}, "hydrogen_bonds": ["donated to Br, 2.43 Å from the H"], "height_over_the_clean_face's_outermost_heavy_atom_ang": -0.2, "binding_energy_eV": {"r²SCAN": 536.79, "HSE06": 536.82, "PBEsol": 536.78}, "shifts": [{"from": "the substrate's own line", "eV": {"r²SCAN": 1.49, "HSE06": 1.51, "PBEsol": 1.38}, "initial-state_part_in_r²SCAN_eV": 0.56, "final-state_part_in_r²SCAN_eV": 0.93}], "in_r²SCAN": {"bader_charge_without_and_with_the_hole_e": [-1.39, -0.86], "correction_for_the_hole's_images_already_included_eV": 3.05}}, {"line": "O 1s", "atom": "O5", "which_is": "surface O bonded to 2 Hf", "atoms_like_it_with_itself": 1, "bond_lengths_ang": {"Hf": [1.96, 2.06]}, "hydrogen_bonds": ["accepted from O, 1.70 Å from the H"], "height_over_the_clean_face's_outermost_heavy_atom_ang": -0.7, "binding_energy_eV": {"r²SCAN": 534.71, "HSE06": 534.68, "PBEsol": 534.85}, "shifts": [{"from": "the substrate's own line", "eV": {"r²SCAN": -0.59, "HSE06": -0.63, "PBEsol": -0.55}, "initial-state_part_in_r²SCAN_eV": -0.69, "final-state_part_in_r²SCAN_eV": 0.1}], "in_r²SCAN": {"bader_charge_without_and_with_the_hole_e": [-1.28, -0.77], "correction_for_the_hole's_images_already_included_eV": 2.96}}], "agreement_of_the_functionals": {"shifts_whose_sign_they_agree_on": 5, "shifts_whose_sign_they_disagree_on": 0, "their_mean_span": "0.08 eV, or 6% of the shifts' mean size"}, "clean_face's_top_atoms'_binding_energies_in_r²SCAN_eV": ["O bonded to H and 2 Hf, 0.0 Å deep: 536.45", "Hf bonded to 6 O, 1.2 Å deep: 21.38", "Hf bonded to 7 O, 1.5 Å deep: 21.54", "O bonded to 2 Hf, 0.3 Å deep: 534.67", "O bonded to 3 Hf, 1.7 Å deep: 535.20", "O bonded to 4 Hf, 2.8 Å deep: 535.68", "O bonded to H and 2 Hf, 0.7 Å deep: 536.60"], "structure": {"about": "In Å, with z along the outward normal. The atoms with lines are numbered, and the rest of the species and the slab's nearest atoms follow.", "cell_ang": [[10.179, 0.0, 0.0], [0.0, 10.368, 0.0], [0.0, 0.0, 23.0]], "atoms": ["Br1 0.00 0.00 0.00", "Hf2 -0.97 -0.86 -2.49", "O3 -2.69 0.08 -1.66", "O4 -7.35 0.20 -1.59", "O5 -4.34 -1.97 -2.13", "H -7.89 -0.02 -0.80", "H -3.35 -0.67 -1.67", "Hf -6.00 -1.04 -2.61", "O 0.24 0.65 -3.17", "Hf -3.11 -3.48 -2.82", "O -1.55 -2.31 -3.89", "Hf -3.17 1.70 -2.92", "O -1.80 -2.47 -1.42", "O 0.83 -1.98 -2.26", "Hf -8.21 1.69 -2.90", "H -6.38 2.10 -0.97", "O -2.06 0.19 -4.16", "H 1.16 -1.72 -1.38", "H -1.34 2.04 -0.87", "O -6.94 2.72 -1.45", "O -7.18 0.15 -4.18", "O -1.80 2.58 -1.53", "O -7.03 -2.43 -1.37", "O -4.91 0.65 -3.15", "H -6.53 -3.09 -0.88", "H -1.91 -2.53 -0.46", "O -3.86 -2.81 -4.79", "O -4.84 -4.58 -3.19", "O -6.65 -2.38 -3.97"]}, "run_times": ["the ground state of a slab in VASP, in PBEsol and then r²SCAN and then HSE06, with its answer to a field (122 atoms): 1,974 s on 16 vCPUs (AMD EPYC).", "a core hole of a slab in VASP, in PBEsol and then r²SCAN and then HSE06, 5 runs (122 atoms): 988 to 1,326 s each on 16 vCPUs (AMD EPYC, Intel Xeon)."]}